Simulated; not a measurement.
{"series": "Light impurities in CuAl₂, between the sites", "what_changes": "the guest", "about": "These values are gathered from the members' own records, and the series may have further members that aren't given here. A pair of members is compared in the methods that have both. The methods disagree on it if two put it in opposite orders, each by more than any stated margin, and it's otherwise too close to tell if one is within that margin. Signs are counted likewise. A percentage is null where the mean size is within the margin. Agreement between methods doesn't show that they're right.", "quantities": [{"quantity": "the static solution energy from the guest's element, in eV", "methods_and_checks": ["Calculated in VASP, in an ideal crystal, at r²SCAN's structures, which began from learned potentials' searches. The other methods are single points. We found no sound measurement for this sort of guest and host, so these values are unchecked."], "members": [{"member": "H", "note": "The guest's element is taken as H₂ gas.", "r²SCAN": 0.42, "r²SCAN+rVV10": 0.4, "PBEsol": 0.32, "RPBE": 0.46}, {"member": "He", "note": "The guest's element is taken as He gas.", "r²SCAN": 2.27, "r²SCAN+rVV10": 2.3, "PBEsol": 2.22, "RPBE": 2.2}, {"member": "B", "note": "The guest's element is taken as α-rhombohedral B.", "r²SCAN": 1.11, "r²SCAN+rVV10": 1.11, "PBEsol": 1.15, "RPBE": 0.99}, {"member": "C", "note": "The guest's element is taken as diamond, which is not its standard state.", "r²SCAN": 1.12, "r²SCAN+rVV10": 1.15, "PBEsol": 1.37, "RPBE": 1.13}, {"member": "N", "note": "The guest's element is taken as N₂ gas.", "r²SCAN": -1.46, "r²SCAN+rVV10": -1.56, "PBEsol": -1.29, "RPBE": -0.8}, {"member": "O", "note": "The guest's element is taken as O₂ gas.", "r²SCAN": -4.03, "r²SCAN+rVV10": -4.12, "PBEsol": -3.75, "RPBE": -3.27}, {"member": "F", "note": "The guest's element is taken as F₂ gas.", "r²SCAN": -3.17, "r²SCAN+rVV10": -3.22, "PBEsol": -2.88, "RPBE": -2.66}, {"member": "P", "note": "The guest's element is taken as P₂ gas, which is not its standard state.", "r²SCAN": 0.12, "r²SCAN+rVV10": -0.02, "PBEsol": -0.07, "RPBE": 0.17}, {"member": "S", "note": "The guest's element is taken as S₂ gas, which is not its standard state.", "r²SCAN+rVV10": -0.34, "PBEsol": -0.34, "RPBE": -0.05}, {"member": "Cl", "note": "The guest's element is taken as Cl₂ gas.", "r²SCAN+rVV10": 1.09, "PBEsol": 1.17, "RPBE": 1.34}, {"member": "Ar", "note": "The guest's element is taken as Ar gas. Its own record lists a doubt.", "r²SCAN": 6.2, "r²SCAN+rVV10": 6.14, "PBEsol": 5.92, "RPBE": 5.92}, {"member": "Br", "note": "The guest's element is taken as Br₂ gas, which is not its standard state. Its own record lists a doubt.", "r²SCAN+rVV10": 2.43, "PBEsol": 2.32, "RPBE": 2.47}, {"member": "I", "note": "The guest's element is taken as I₂ gas, which is not its standard state. Its own record lists a doubt.", "r²SCAN": 4.58, "r²SCAN+rVV10": 4.43, "PBEsol": 3.92, "RPBE": 3.99}]}, {"quantity": "the static migration barrier in the easiest direction, in eV", "methods_and_checks": [{"for": ["H"], "about": "Calculated in VASP, in an ideal crystal, at r²SCAN's structures, which began from learned potentials' searches. The other methods are single points. A check against measurements of hydrogen in compounds had too few cases for a verdict."}, {"for": ["He", "F", "P", "S", "Cl", "Ar", "Br", "I"], "about": "Calculated in VASP, in an ideal crystal, at r²SCAN's structures, which began from learned potentials' searches. The other methods are single points. We found no sound measurement for this sort of guest and host, so these values are unchecked."}, {"for": ["B", "C", "N", "O"], "about": "Calculated in VASP, in an ideal crystal, at r²SCAN's structures, which began from learned potentials' searches. The other methods are single points. A check against measurements of B, C, N or O in compounds had too few cases for a verdict."}], "members": [{"member": "H", "note": "Its own record lists a doubt.", "r²SCAN": 0.08, "r²SCAN+rVV10": 0.06, "PBEsol": 0.01, "RPBE": 0.09}, {"member": "He", "note": "With vacancies in equilibrium, r²SCAN has at most about 10^-1 of the guests as interstitials at 400 °C.", "r²SCAN": 0.6, "r²SCAN+rVV10": 0.64, "PBEsol": 0.67, "RPBE": 0.53}, {"member": "B", "r²SCAN": 0.31, "r²SCAN+rVV10": 0.31, "RPBE": 0.28}, {"member": "C", "r²SCAN": 0.87, "r²SCAN+rVV10": 0.86, "PBEsol": 0.73, "RPBE": 0.78}, {"member": "N", "r²SCAN": 1.78, "r²SCAN+rVV10": 1.78, "PBEsol": 1.56, "RPBE": 1.51}, {"member": "O", "r²SCAN": 1.38, "r²SCAN+rVV10": 1.4, "PBEsol": 1.18, "RPBE": 1.05}, {"member": "F", "r²SCAN": 0.28, "r²SCAN+rVV10": 0.28, "PBEsol": 0.28, "RPBE": 0.31}, {"member": "P", "note": "With vacancies in equilibrium, r²SCAN has at most about 10^-4 of the guests as interstitials at 400 °C.", "r²SCAN": 0.5, "r²SCAN+rVV10": 0.49, "PBEsol": 0.38, "RPBE": 0.38}, {"member": "S", "note": "With vacancies in equilibrium, r²SCAN has at most about 10^-1 of the guests as interstitials at 400 °C.", "r²SCAN": 1.27, "r²SCAN+rVV10": 1.27, "PBEsol": 1.03, "RPBE": 0.99}, {"member": "Cl", "note": "With vacancies in equilibrium, r²SCAN has at most about 10^-2 of the guests as interstitials at 400 °C.", "r²SCAN": 1.15, "r²SCAN+rVV10": 1.13, "PBEsol": 0.83, "RPBE": 0.82}, {"member": "Ar", "note": "With vacancies in equilibrium, r²SCAN has at most about 10^-9 of the guests as interstitials at 400 °C. Its own record lists a doubt.", "r²SCAN+rVV10": 0.26, "PBEsol": 0.08, "RPBE": 0.18}, {"member": "Br", "note": "With vacancies in equilibrium, r²SCAN has at most about 10^-6 of the guests as interstitials at 400 °C. Its own record lists a doubt.", "r²SCAN": 1.31, "r²SCAN+rVV10": 1.29, "PBEsol": 0.96, "RPBE": 0.97}, {"member": "I", "note": "With vacancies in equilibrium, r²SCAN has at most about 10^-13 of the guests as interstitials at 400 °C. Its own record lists a doubt.", "r²SCAN+rVV10": 0.68, "PBEsol": 0.73, "RPBE": 0.65}]}, {"quantity": "log₁₀ of a lone interstitial's diffusivity in m²/s, in the fastest direction at 400 °C, by transition-state theory with the guest's own vibrations", "methods_and_checks": [{"for": ["H"], "about": "Calculated in VASP, in an ideal crystal, at r²SCAN's structures, which began from learned potentials' searches. The other methods are single points. A check against measurements of hydrogen in compounds had too few cases for a verdict."}, {"for": ["He", "F", "P", "S", "Cl", "Ar", "Br", "I"], "about": "Calculated in VASP, in an ideal crystal, at r²SCAN's structures, which began from learned potentials' searches. The other methods are single points. We found no sound measurement for this sort of guest and host, so these values are unchecked."}, {"for": ["B", "C", "N", "O"], "about": "Calculated in VASP, in an ideal crystal, at r²SCAN's structures, which began from learned potentials' searches. The other methods are single points. A check against measurements of B, C, N or O in compounds had too few cases for a verdict."}], "members": [{"member": "H", "note": "Its own record lists a doubt.", "r²SCAN": -7.4, "r²SCAN+rVV10": -7.4, "PBEsol": -7.3, "RPBE": -7.5}, {"member": "He", "note": "With vacancies in equilibrium, r²SCAN has at most about 10^-1 of the guests as interstitials at 400 °C.", "r²SCAN": -10.8, "r²SCAN+rVV10": -11.0, "PBEsol": -11.3, "RPBE": -10.3}, {"member": "B", "r²SCAN": -9.1, "r²SCAN+rVV10": -9.1, "PBEsol": -9.0, "RPBE": -8.8}, {"member": "C", "r²SCAN": -11.9, "r²SCAN+rVV10": -11.8, "PBEsol": -10.8, "RPBE": -11.3}, {"member": "N", "r²SCAN": -19.0, "r²SCAN+rVV10": -19.0, "PBEsol": -17.3, "RPBE": -16.9}, {"member": "O", "r²SCAN": -16.3, "r²SCAN+rVV10": -16.4, "PBEsol": -14.8, "RPBE": -13.9}, {"member": "F", "r²SCAN": -8.2, "r²SCAN+rVV10": -8.2, "PBEsol": -8.2, "RPBE": -8.4}, {"member": "P", "note": "With vacancies in equilibrium, r²SCAN has at most about 10^-4 of the guests as interstitials at 400 °C.", "r²SCAN": -10.1, "r²SCAN+rVV10": -10.1, "PBEsol": -9.5}, {"member": "S", "note": "With vacancies in equilibrium, r²SCAN has at most about 10^-1 of the guests as interstitials at 400 °C.", "r²SCAN": -15.4, "r²SCAN+rVV10": -15.3, "PBEsol": -13.5, "RPBE": -13.3}, {"member": "Cl", "note": "With vacancies in equilibrium, r²SCAN has at most about 10^-2 of the guests as interstitials at 400 °C.", "r²SCAN": -14.9, "r²SCAN+rVV10": -14.8, "PBEsol": -12.5, "RPBE": -12.4}, {"member": "Ar", "note": "With vacancies in equilibrium, r²SCAN has at most about 10^-9 of the guests as interstitials at 400 °C. Its own record lists a doubt.", "r²SCAN+rVV10": -9.1, "PBEsol": -7.7, "RPBE": -8.5}, {"member": "Br", "note": "With vacancies in equilibrium, r²SCAN has at most about 10^-6 of the guests as interstitials at 400 °C. Its own record lists a doubt.", "r²SCAN": -15.7, "r²SCAN+rVV10": -15.6, "PBEsol": -13.2, "RPBE": -13.3}, {"member": "I", "note": "With vacancies in equilibrium, r²SCAN has at most about 10^-13 of the guests as interstitials at 400 °C. Its own record lists a doubt.", "r²SCAN+rVV10": -12.3, "PBEsol": -12.3, "RPBE": -11.8}]}]}